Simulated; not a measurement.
{"formula": "La2(HPO3)3·2H2O", "space_group": "P-1", "property": "band gap under pressure", "method": {"name": "r²SCAN, from cells of slightly less and more volume with the shape and atoms relaxed, at 0 K", "program": "dft", "known_error": "In our tests of r²SCAN on nine mostly stiff crystals without moments, the gap's dE/d ln V was on average 1.0 eV from the measured one and its dE/dP 7 meV per GPa, though a soft crystal's error per GPa can be many times that."}, "notes": ["The remaining notes are on the crystal's structure and ground state.", "The gap in r²SCAN is typically 20 to 30% too narrow, by our tests."], "values": {"gap_slope_with_pressure_meV_per_GPa": 101, "gap_slope_with_log_volume_eV": -4.2, "least_direct_gap_slope_with_log_volume_eV": -4.34, "hydrostatic_bulk_modulus_GPa": 41.6}, "structure": {"cell": {"a": 8.2, "b": 8.379, "c": 9.477, "alpha": 62.4, "beta": 68.06, "gamma": 75.33}, "sites": [["La", "2i", 0.0978, 0.0704, 0.1384], ["La", "2i", 0.3098, 0.7227, 0.5094], ["H", "2i", -0.026, 0.4762, 0.8701], ["H", "2i", 0.0671, 0.3905, 0.6113], ["H", "2i", 0.2608, 0.3277, 0.6034], ["H", "2i", 0.1714, 0.6117, 0.964], ["H", "2i", 0.2423, 0.3417, 0.3397], ["H", "2i", 0.4246, 0.5806, 0.1072], ["H", "2i", 0.4587, 0.8757, 0.8391], ["P", "2i", 0.1238, 0.2159, 0.3949], ["P", "2i", 0.3302, 0.9727, 0.7583], ["P", "2i", 0.5069, 0.3259, 0.8399], ["O", "2i", -0.0089, 0.8112, 0.4279], ["O", "2i", -0.0042, 0.7051, 0.7204], ["O", "2i", 0.0646, 0.6402, 0.0406], ["O", "2i", 0.1737, 0.4348, 0.5946], ["O", "2i", 0.1669, 0.0238, 0.884], ["O", "2i", 0.2273, 0.0472, 0.372], ["O", "2i", 0.2722, 0.8461, 0.7142], ["O", "2i", 0.3355, 0.2609, 0.9726], ["O", "2i", 0.3493, 0.8226, 0.1909], ["O", "2i", 0.4087, 0.1412, 0.6109], ["O", "2i", 0.4817, 0.4597, 0.6694]], "relaxed_in": "r²SCAN", "starting_structure": "a calculated one from the Materials Project"}, "ground_state": {"method": "r²SCAN", "program": "dft", "energy_above_hull_meV_per_atom": 31, "band_gap_eV": 5.53, "magnetic_order": "none"}, "notes_on_the_results": {"notes": ["With 2% less and more volume (steps of 0.02 in ln V), and the shape and atoms relaxed, the pressure changes by +0.87 and −0.79 GPa, which is a bulk modulus of 41.6 GPa. Each 1% of volume changes a by 0.58%, b by 0.30% and c by 0.39%, and the angles too.", "The r²SCAN gap changes by +82 meV when squeezed and by −86 meV when stretched, so dE/d ln V is −4.20 eV and dE/dP is 101.1 meV per GPa.", "The least direct gap changes by +82 meV when squeezed and by −91 meV when stretched, so its dE/d ln V is −4.34 eV and its dE/dP is 104.3 meV per GPa."]}, "run_times": {"this_property": ["r²SCAN relaxation in a fixed cell, 11 runs (46 atoms, 80 k-points): from 34 s (5 steps) to 2.2 min (8 steps) on 16 vCPUs, summing to 15 min.", "r²SCAN single point with band energies, 3 runs (46 atoms, 3×3×3 k-mesh): from 15 s (bands at 52 k-points) to 17 s (bands at 64 k-points) on 16 vCPUs (AMD EPYC), summing to 48 s.", "Together these used 4.2 vCPU-hours."]}}